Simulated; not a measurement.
{"formula": "Bi2Sn2S5", "space_group": "P-3m1", "property": "Mössbauer parameters", "of": {"nucleus": "119Sn"}, "method": {"name": "r²SCAN+rVV10", "program": "dft", "known_error": "In our tests its isomer shifts missed 27 measured ones by 0.12 mm/s on average, and its splittings were typically a quarter off, and too large for tin(II)."}, "notes": ["The parameters are for atoms at rest. Velocities are for the γ ray of 23.87 keV. The splitting has the sign of eQVzz, for the excited level's tabulated quadrupole moment Q of −132 mb (Stone, IAEA, INDC(NDS)-0833, 2021).", "The isomer shift is against CaSnO₃ or SnO₂, from the density at the nucleus by a straight line that is fitted to the measured shifts of 27 sites. How well it ranks similar crystals hasn't been tested.", "Spin–orbit coupling is left out, which can move the gradients at and beside Bi and Sn. In our tests it moved some heavy elements' by next to nothing, and Bi's in Bi₂Se₃ by over half.", "The remaining notes are on the crystal's structure and ground state.", "The ground state's two gaps alone don't show whether spin–orbit coupling has inverted the bands.", "Without spin–orbit coupling, the gap in r²SCAN+rVV10 of a compound of Pb, Bi or Po can be far wider than the real one, as it is in PbTe and Bi₂Te₃.", "With spin–orbit coupling a gap in r²SCAN+rVV10 is usually too narrow, unless the bands are inverted, so it needn't be nearer the real one than the gap without."], "structure": {"cell": {"a": 4.047, "c": 16.063}, "sites": [["Bi", "2c", 0, 0, 0.3269], ["Sn", "2d", "1/3", "2/3", 0.1063], ["S", "1a", 0, 0, 0], ["S", "2d", "1/3", "2/3", 0.4142], ["S", "2d", "1/3", "2/3", 0.79]], "relaxed_in": "r²SCAN+rVV10", "starting_structure": "a calculated one, made by putting other elements into a structure from the Materials Project or the Crystallography Open Database and relaxing it with the learned potential PET-OMat"}, "values": {"sites": {"Sn": {"isomer_shift_mm_per_s": 3.84, "quadrupole_splitting_mm_per_s": 0.02, "Vzz_1e21_V_per_m2": -0.21, "asymmetry": 0, "Vzz_axis": "along c"}}}, "ground_state": {"method": "r²SCAN+rVV10", "program": "dft", "energy_above_hull_meV_per_atom": 58, "magnetic_order": "none"}, "notes_on_the_results": {"notes": ["By Löwdin's projections, Sn's valence shell holds 1.88 s and 1.65 p electrons, of which the p orbital along the axis of Vzz holds 0.56 electrons, and the two across it 0.55 each on average. These counts move charge from anions to cations, so they compare only between sites with like neighbours, and to about 0.03 electron. In our tests an imbalance of under 0.2 electron followed the gradient poorly. In a few test crystals an s electron was worth about +3.6 mm/s of shift, and a p electron −0.4."]}, "run_times": {"this_property": ["r²SCAN+rVV10 single point with electric field gradients (9 atoms, 225 k-points): 16 s on 4 vCPUs (AMD EPYC).", "r²SCAN+rVV10 single point (9 atoms, 225 k-points): 18 s on 4 vCPUs (AMD EPYC).", "Together these used 2.3 vCPU-minutes."]}}